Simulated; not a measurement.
{"formula": "SrRuO4", "space_group": "I4_1/amd", "property": "lattice thermal conductivity", "of": {"temperature_K": 600}, "method": {"name": "the phonons' Boltzmann equation with three-phonon, four-phonon and isotope scattering but none by spins, and wave-like tunnelling between branches, on forces from r²SCAN", "program": "The DFT code, phono3py 4.13 and FourPhonon 1.3, with our own scripts for the force constants", "known_error": "In our tests near 300 K, some in PBEsol, crystals that were too anharmonic for this method or had imaginary modes came out at 0.3 to 4 times the measured value."}, "notes": ["The crystal is taken as perfectly ordered, and any mixing of its elements on one kind of site, as in a solid solution, would usually lower the conductivity, and greatly if their masses differ widely.", "The forces are those of the antiferromagnetic state that was calculated, at 0 K. Heat that the spins carry is left out, and so is their scattering of phonons. That scattering would lower the lattice's part, above all where the spins are disordered. In our test at 300 K, MnF₂, MnO and MnTe, and NiO and Fe₂O₃ with a U, came out at 0.7 to 1.4 times their measured conductivities, but Cr₂O₃ at 3.4 times.", "Wavevectors q are in the reciprocal axes of the conventional cell.", "The remaining notes are on the crystal's structure and ground state.", "r²SCAN can choose the wrong magnetic order, or give one to a crystal that really has none."], "caution": "Some of these results are doubtful; see the notes after them.", "structure": {"origin_choice": 2, "cell": {"a": 7.677, "c": 6.76}, "sites": [["Sr", "4a", 0, 0.75, 0.125], ["Ru", "4b", 0, 0.25, 0.375], ["O", "16h", 0, 0.0707, 0.2106]], "relaxed_in": "r²SCAN", "starting_structure": "a calculated one from the Alexandria database"}, "values": {"conductivity_W_per_m_K": null}, "ground_state": {"method": "r²SCAN", "program": "dft", "energy_above_hull_meV_per_atom": 28, "magnetic_order": "antiferromagnetic"}, "notes_on_the_results": {"notes": ["The conductivity isn't settled, since at 600 K the calculated widths of its phonons are on average 13.9% of their frequencies, and we trust this perturbation theory only up to 8%. Without four-phonon scattering, whose calculated rates are unsure once they are so high, the mean width would be 5.7%. The fitted force constants give no imaginary phonon.", "The solution itself came to 1.47 W/(m K), as a mean over directions. That and the figures below may be far off, and count as no values. In our tests, crystals that were too anharmonic mostly came out at 0.4 to 0.9 times their measured conductivities, but CuI at 4 times. The force constants were fitted to the forces in 76 randomly displaced supercells, with Born charges found by perturbation theory with PBEsol+U, on the crystal as relaxed in that, with a U of 3.5 eV on Ru.", "By direction, the solution came to 1.25 W/(m K) in the plane of a and b, and 1.91 along c.", "The heat capacity is 2.31 MJ/(m³ K). In displacements as large as classical thermal motion's, the cubic forces are 25% of the harmonic ones. The strongest bonds set that figure, which says little of a loosely held atom. Over all the modes, most of which carry little heat, the phonons' widths are on average 13.9% of their frequencies, and would be 5.7% without four-phonon scattering. Four-phonon collisions make 34% of the scattering of those that carry the heat.", "Half of the heat is carried by phonons below 48 cm⁻¹, and nine tenths below 124, in a spectrum that reaches 877 and whose widest gap runs from 349 to 770. Half is carried by free paths of over 6.0 nm, in modes that hold 1.5% of the heat capacity. Half is carried by phonons that are faster than 2.6 km/s, and half by those that live longer than 2.0 ps. These medians follow whichever modes still carry the heat, so more scattering can raise them.", "By frequency, in steps of 20 cm⁻¹ from zero, the shares of the heat are 13, 23, 28, 12, 8, 5, 4, 1, 1 and 1%, with 5% above 200. By branch, counted from the lowest at each wavevector, the first 6 carry 29, 30, 13, 4, 2 and 5%, and the other 30 together 17%.", "These are the 8 modes with the largest shares of the heat on this mesh of 686 wavevectors, each with its number of equivalent wavevectors, its frequency, speed and lifetime, and their joint share: branch 3 at q = (1/7, 0, 0), ×4, 31 cm⁻¹, 4.8 km/s, 6.9 ps, 3.1%; branch 2 at q = (1/7, 0, 0), ×4, 13 cm⁻¹, 2.1 km/s, 35 ps, 3.0%; branch 1 at q = (1/7, 0, 1/7), ×8, 17 cm⁻¹, 2.0 km/s, 19 ps, 3.0%; branch 3 at q = (1/7, 0, 1/7), ×8, 48 cm⁻¹, 5.2 km/s, 2.6 ps, 2.7%; branch 2 at q = (2/7, 1/7, 0), ×8, 30 cm⁻¹, 3.8 km/s, 6.0 ps, 2.4%; branch 2 at q = (1/7, 0, 1/7), ×8, 30 cm⁻¹, 3.3 km/s, 5.7 ps, 2.3%; branch 3 at q = (0, 0, 1/7), ×2, 43 cm⁻¹, 5.9 km/s, 5.0 ps, 2.1%; branch 2 at q = (2/7, 1/7, 1/7), ×16, 44 cm⁻¹, 3.1 km/s, 3.2 ps, 1.7%. The modes nearest Γ also stand for the longer waves that the mesh misses, so their shares, and those of the lowest frequencies, depend on the mesh. The four-phonon rates are sampled at random, so the lifetime and share of a mode that is scattered mostly that way can be far off.", "It would be 64% higher without four-phonon scattering, the same with one isotope of each element, and the same by relaxation times. Tunnelling between modes gives 29% of it, or 0.42 W/(m K), which is left out of the shares of the heat above. Our own correction for the longest sound waves, which phono3py's mesh samples poorly, gives 8% of the conductivity. In grains of 100 nm, whose walls scatter every phonon, it is 1.34 W/(m K), or 91% as much. Of the heat in those grains, tunnelling aside, half is carried below 52 cm⁻¹ and nine tenths below 131, and the lowest three branches carry 69%. With the bulk crystal's tunnelling, the conductivity within such a grain is 1.13 W/(m K) along a, 1.13 along b and 1.75 along c. Tunnelling isn't calculated again for the mean values without four-phonon scattering, with one isotope of each element and in grains, but is held at 0.42 W/(m K).", "By the fitted force constants, the lowest optical mode at Γ is 45 cm⁻¹, moving the atoms mostly perpendicular to c, with 100% of its kinetic energy on O; and the lowest mode of the waves that double the cell, at the zone-boundary point q = (0, 0, 1), is 28 cm⁻¹, moving the atoms mostly perpendicular to c, with 41% of its kinetic energy on Ru, 37% on Sr and 22% on O. Under 40 cm⁻¹ the fit can be off by tens of cm⁻¹, and can hide a weak instability.", "At 600 K its phonons are strongly damped. Heat then also shifts their frequencies, which is left out, and can change the value by a third or more.", "A separate calculation of its harmonic spectrum, by frozen waves, found no imaginary mode at its own wavevectors.", "The remaining notes are on the crystal's structure and ground state.", "The crystal lies 28 meV per atom above another structure of this formula, one from our own calculations in space group I4_1/a.", "Without a U, the gap in r²SCAN of a compound with moments on an open d shell can be several times too narrow.", "The ground state leaves out spin–orbit coupling, which is strong on Ru, and can change or remove the moments, and with them the order and any gap."]}, "run_times": {"this_property": ["Drawing of randomly displaced supercells: 1 s on 4 vCPUs (AMD EPYC).", "r²SCAN single point, 80 runs (spin-polarised): from 12 s (36 atoms, 9 k-points) to 64 s (60 atoms, 2×2×2 k-mesh) on 16 vCPUs, summing to 35 min.", "PBEsol+U single point, 5 runs (12 atoms, spin-polarised): from 7 s (3×3×3 k-mesh, light settings) to 21 s (192 k-points) on 4 vCPUs (AMD EPYC), summing to 60 s.", "PBEsol+U search for the lowest filling of the orbitals, 2 runs (12 atoms, 3×3×3 k-mesh, spin-polarised, light settings): 6 to 8 s each on 4 vCPUs (AMD EPYC).", "PBEsol+U relaxation (12 atoms, 45 k-points, spin-polarised, 6 steps): 21 s on 4 vCPUs (AMD EPYC).", "PBEsol+U single point with band energies, 2 runs (12 atoms, 192 k-points, spin-polarised): 24 s (bands at 10 k-points) and 31 s (bands at 36 k-points) on 4 vCPUs (AMD EPYC).", "PBEsol+U DFPT permittivity and Born charges with their ground state (12 atoms, 5×5×5 k-mesh, 6×6×6 k-mesh for the field's response in a reduced basis, 800-point k-mesh for the sum of the electric susceptibility, spin-polarised): 2.4 min on 16 vCPUs (AMD EPYC).", "phono3py and FourPhonon, phonon Boltzmann transport with three-phonon scattering and randomly sampled four-phonon processes, after a fit of force constants to given forces (12 atoms, 686 three-phonon q-points): 2.5 min on 16 vCPUs (AMD EPYC).", "Together these used 11 vCPU-hours."]}}